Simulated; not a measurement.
{"material": "amorphous Hf₀.₅Sc₀.₅O₁.₅N₀.₁₇ on 4H-SiC", "family": "amorphous insulators on GaN and silicon carbide", "design": {"channel": "4H-SiC", "host": "Sc", "guest": "Hf", "share": 0.5, "nitrogen": 0.1}, "what": "one cell of amorphous Hf₀.₅Sc₀.₅O₁.₅N₀.₁₇", "formula": "Hf19Sc19N7O56", "method": "Quenched from the melt with the learned potential PET-MAD, which also gave the vibrations, and relaxed with its cell in r²SCAN (our DFT code). The gap with vibrations is from one snapshot, so its difference from the gap at rest is noisy. A gap is at Γ. It passes over one filled level for every 20 anions, and up to as many empty ones that are spread over fewer than ten atoms. The optical permittivity is from r²SCAN in VASP.", "check_against_measurements": {"summary": "Barriers for holes were compared with 18 photoemission values from three groups, mostly of simple oxides on GaN. A change of insulator within one group's values was 0.63 eV off, against 1.03 eV for predicting no change, but among the metal oxides alone it was hardly better than predicting no change. Barriers for electrons failed the same check (1.6 eV off, no better than no change), and oxynitrides, the interface's own dipole and the other properties are unchecked.", "properties": {"barrier for holes": {"bar": "missed, with an error in a change of 0.63 eV, where 0.5 was allowed and predicting no change gives 1.03", "least_change_taken_as_resolved": "0.65 eV"}}, "failed": {"barrier for electrons": "an error in a change of 1.63 eV, against a bar of 0.50 and 1.60 for predicting no change"}}, "known_limit": "Against 12 measured cases on GaN and SiC, ten of this method's conduction edges were within about 0.8 eV, as often high as low. MgO's was about 3 eV too low, and that of an oxide of Al and Ti 1.5 eV too high. So a change in the barrier for electrons between insulators was no better than predicting none.", "caveats": ["By our own rule, a cell is partly crystallised if its cations' strongest Bragg peak is over half a perfect crystal's. Glassy ones have 0.15 to 0.4 of it, and some lie between.", "The hybrid's gaps of these glasses can miss those of real films by about 2 eV either way. Silica's is 9.9 eV against a measured 8.9 (Afanas'ev and Stesmans, 2000), and MgO's barriers on GaN are 2.3 eV for holes and 0.1 for electrons, against a measured 1.2 and 2.8 (Supardan and colleagues, 2019)."], "quench_ps": 13.8, "partly_crystallised": false, "density_g_cm3": 6.677, "optical_permittivity_zz": 4.465, "gap_ev": {"r2scan": 3.741, "hse06": 4.771, "dielectric_dependent_pbe0": 5.293, "dielectric_dependent_pbe0_with_vibrations": 5.07}, "cations": {"Hf": {"anions_around": 6.0, "median_bond_angstrom": 2.09}, "Sc": {"anions_around": 5.842, "median_bond_angstrom": 2.115}}, "largest_force_left_ev_angstrom": 0.03, "structure_from_learned_potential": {"lattice_angstrom": [[10.928, 0.0, 0.0], [0.0, 10.928, 0.0], [0.0, 0.0, 10.928]], "sites_fractional": [["O", 0.3701, 0.7011, 0.0944], ["O", 0.8657, 0.5982, 0.658], ["O", 0.3366, 0.4177, 0.7637], ["O", 0.9792, 0.0831, 0.9266], ["Sc", 0.6949, 0.6548, 0.6419], ["O", 0.3707, 0.1753, 0.8221], ["O", 0.1346, 0.8519, 0.1821], ["O", 0.5837, 0.5627, 0.7619], ["N", 0.4154, 0.9304, 0.7492], ["Hf", 0.4968, 0.0364, 0.8801], ["Hf", 0.75, 0.4292, 0.4409], ["O", 0.8081, 0.4535, 0.0497], ["O", 0.4274, 0.2018, 0.2868], ["Hf", 0.5314, 0.9075, 0.6036], ["O", 0.1369, 0.5423, 0.2901], ["O", 0.6428, 0.3129, 0.5592], ["Hf", 0.8161, 0.963, 0.5656], ["O", 0.6667, 0.0929, 0.8411], ["O", 0.3974, 0.2747, 0.5504], ["O", 0.5589, 0.6555, 0.2546], ["Sc", 0.2434, 0.5515, 0.8727], ["Sc", 0.288, 0.1867, 0.4168], ["Sc", 0.5076, 0.8189, 0.1362], ["Hf", 0.1054, 0.216, 0.9591], ["O", 0.398, 0.9414, 0.2153], ["Hf", 0.7104, 0.2361, 0.7158], ["Sc", 0.828, 0.0024, 0.8583], ["Sc", 0.5593, 0.1621, 0.4624], ["O", 0.166, 0.5513, 0.0511], ["O", 0.1527, 0.2267, 0.5448], ["Sc", 0.8539, 0.328, 0.1602], ["N", 0.5998, 0.5464, 0.5007], ["O", 0.9872, 0.0273, 0.508], ["Sc", 0.7845, 0.7317, 0.0536], ["Hf", 0.5855, 0.224, 0.1793], ["O", 0.9671, 0.0207, 0.2018], ["Hf", 0.9645, 0.6119, 0.3067], ["Hf", 0.7797, 0.0029, 0.2097], ["Sc", 0.184, 0.6556, 0.5166], ["Sc", 0.3298, 0.1037, 0.1435], ["O", 0.1864, 0.0571, 0.0328], ["Hf", 0.4355, 0.3157, 0.9389], ["N", 0.945, 0.6699, 0.139], ["O", 0.0928, 0.8268, 0.8918], ["Sc", 0.2217, 0.406, 0.1808], ["Sc", 0.5042, 0.7288, 0.8568], ["Hf", 0.0476, 0.9313, 0.0333], ["Sc", 0.9639, 0.446, 0.6927], ["N", 0.4789, 0.1442, 0.0413], ["O", 0.7585, 0.1702, 0.1162], ["O", 0.812, 0.3707, 0.7899], ["O", 0.7129, 0.8116, 0.5354], ["O", 0.5306, 0.8817, 0.9696], ["O", 0.3477, 0.5551, 0.5442], ["O", 0.918, 0.4207, 0.3155], ["O", 0.8604, 0.1169, 0.7018], ["N", 0.1023, 0.2737, 0.781], ["O", 0.1628, 0.0217, 0.7184], ["O", 0.6119, 0.6433, 0.0013], ["O", 0.0557, 0.5427, 0.831], ["Sc", 0.0544, 0.3617, 0.4355], ["Hf", 0.4437, 0.5937, 0.3948], ["O", 0.5713, 0.3755, 0.0621], ["O", 0.5735, 0.3279, 0.8084], ["Sc", 0.6977, 0.483, 0.9012], ["O", 0.8425, 0.6389, 0.9031], ["O", 0.8702, 0.8793, 0.7244], ["Sc", 0.9663, 0.7178, 0.7752], ["O", 0.4235, 0.0336, 0.4826], ["O", 0.1772, 0.2864, 0.3097], ["O", 0.836, 0.9154, 0.3729], ["O", 0.382, 0.4818, 0.2557], ["O", 0.112, 0.728, 0.6664], ["O", 0.0851, 0.4962, 0.5459], ["O", 0.0214, 0.3364, 0.0691], ["O", 0.2819, 0.8293, 0.5528], ["O", 0.2984, 0.7141, 0.3425], ["O", 0.3241, 0.7015, 0.8191], ["O", 0.385, 0.4876, 0.9772], ["Hf", 0.2381, 0.8533, 0.7345], ["Hf", 0.0354, 0.9337, 0.3493], ["O", 0.6135, 0.7959, 0.7317], ["O", 0.6855, 0.3451, 0.2953], ["O", 0.5061, 0.8006, 0.4366], ["N", 0.6889, 0.8438, 0.1908], ["Hf", 0.6827, 0.758, 0.3583], ["O", 0.2023, 0.0211, 0.3623], ["Hf", 0.277, 0.2641, 0.6962], ["Hf", 0.2098, 0.6863, 0.1759], ["Sc", 0.4933, 0.4488, 0.6367], ["Hf", 0.3412, 0.8959, 0.3883], ["N", 0.6514, 0.055, 0.5876], ["O", 0.268, 0.2804, 0.0448], ["O", 0.8527, 0.9029, 0.014], ["O", 0.0457, 0.7547, 0.3997], ["Hf", 0.0405, 0.1319, 0.6623], ["O", 0.7956, 0.6138, 0.3812], ["O", 0.6503, 0.0941, 0.3109], ["Sc", 0.4937, 0.544, 0.1122], ["Sc", 0.9754, 0.5329, 0.0031], ["O", 0.8928, 0.3406, 0.5428]]}, "structure_after_r2scan": {"lattice_angstrom": [[10.962, 0.163, -0.128], [0.163, 10.861, -0.021], [-0.128, -0.021, 10.948]], "sites_fractional": [["O", 0.3652, 0.7028, 0.1], ["O", 0.8687, 0.5972, 0.6574], ["O", 0.3305, 0.4264, 0.7632], ["O", 0.9768, 0.0904, 0.9378], ["Sc", 0.6961, 0.6539, 0.6435], ["O", 0.3578, 0.18, 0.824], ["O", 0.1354, 0.8528, 0.1914], ["O", 0.5864, 0.5604, 0.7634], ["N", 0.4117, 0.948, 0.7345], ["Hf", 0.4967, 0.0403, 0.8749], ["Hf", 0.7542, 0.4265, 0.4401], ["O", 0.813, 0.4505, 0.0508], ["O", 0.4302, 0.2061, 0.2835], ["Hf", 0.5303, 0.9103, 0.599], ["O", 0.1366, 0.5376, 0.2925], ["O", 0.649, 0.3092, 0.5531], ["Hf", 0.815, 0.9598, 0.5672], ["O", 0.6684, 0.0881, 0.8418], ["O", 0.3986, 0.2729, 0.5518], ["O", 0.5603, 0.6549, 0.2549], ["Sc", 0.2411, 0.5642, 0.8736], ["Sc", 0.2913, 0.1807, 0.4177], ["Sc", 0.5039, 0.8206, 0.1304], ["Hf", 0.1098, 0.216, 0.955], ["O", 0.3959, 0.9439, 0.2147], ["Hf", 0.7057, 0.231, 0.7144], ["Sc", 0.8334, 0.0027, 0.8609], ["Sc", 0.5598, 0.1641, 0.4571], ["O", 0.1678, 0.5493, 0.0528], ["O", 0.1568, 0.2208, 0.5428], ["Sc", 0.8616, 0.3221, 0.1598], ["N", 0.6042, 0.5436, 0.5036], ["O", 0.9815, 0.0262, 0.5082], ["Sc", 0.7844, 0.7357, 0.0536], ["Hf", 0.589, 0.2293, 0.1769], ["O", 0.965, 0.0235, 0.2091], ["Hf", 0.9634, 0.6098, 0.3095], ["Hf", 0.7793, 0.0006, 0.2074], ["Sc", 0.1857, 0.652, 0.5202], ["Sc", 0.3376, 0.1103, 0.1382], ["O", 0.1899, 0.0563, 0.0344], ["Hf", 0.4338, 0.3224, 0.9335], ["N", 0.944, 0.6692, 0.1429], ["O", 0.0733, 0.8154, 0.9132], ["Sc", 0.2254, 0.4035, 0.1836], ["Sc", 0.5065, 0.7209, 0.8556], ["Hf", 0.0475, 0.9379, 0.0427], ["Sc", 0.9662, 0.4414, 0.6943], ["N", 0.4835, 0.148, 0.0372], ["O", 0.759, 0.1717, 0.117], ["O", 0.8063, 0.37, 0.7848], ["O", 0.7115, 0.8111, 0.5357], ["O", 0.5177, 0.8824, 0.9628], ["O", 0.3548, 0.5541, 0.5428], ["O", 0.9205, 0.4175, 0.3156], ["O", 0.8609, 0.1144, 0.7031], ["N", 0.0981, 0.2766, 0.7755], ["O", 0.1399, 0.0125, 0.73], ["O", 0.6119, 0.6471, 0.0045], ["O", 0.0547, 0.5406, 0.8348], ["Sc", 0.0605, 0.36, 0.4348], ["Hf", 0.4484, 0.5948, 0.3943], ["O", 0.5729, 0.3781, 0.0559], ["O", 0.5623, 0.3194, 0.796], ["Sc", 0.7066, 0.4868, 0.9023], ["O", 0.8386, 0.6355, 0.9035], ["O", 0.8653, 0.8746, 0.7273], ["Sc", 0.9703, 0.7158, 0.7783], ["O", 0.4257, 0.0317, 0.4705], ["O", 0.18, 0.2823, 0.308], ["O", 0.8343, 0.9086, 0.3721], ["O", 0.3846, 0.484, 0.2522], ["O", 0.119, 0.7241, 0.6743], ["O", 0.0922, 0.4916, 0.5509], ["O", 0.0266, 0.3356, 0.0681], ["O", 0.2805, 0.8292, 0.5492], ["O", 0.2957, 0.7101, 0.3454], ["O", 0.3255, 0.7138, 0.8233], ["O", 0.389, 0.4986, 0.9706], ["Hf", 0.2456, 0.8593, 0.7245], ["Hf", 0.0334, 0.9308, 0.3544], ["O", 0.6063, 0.7945, 0.7303], ["O", 0.6868, 0.3508, 0.2923], ["O", 0.5039, 0.7958, 0.4353], ["N", 0.6844, 0.8436, 0.1891], ["Hf", 0.6818, 0.759, 0.3571], ["O", 0.1966, 0.0184, 0.3718], ["Hf", 0.2731, 0.274, 0.693], ["Hf", 0.2079, 0.6836, 0.1791], ["Sc", 0.4959, 0.447, 0.6357], ["Hf", 0.3375, 0.8931, 0.3814], ["N", 0.6502, 0.0554, 0.5877], ["O", 0.2716, 0.2859, 0.0412], ["O", 0.8482, 0.9107, 0.0238], ["O", 0.0459, 0.7498, 0.4046], ["Hf", 0.036, 0.1359, 0.6564], ["O", 0.7949, 0.6117, 0.3807], ["O", 0.6539, 0.0971, 0.3093], ["Sc", 0.4954, 0.5457, 0.1125], ["Sc", 0.9782, 0.5309, 0.0064], ["O", 0.904, 0.3347, 0.5412]]}, "run_times": ["r²SCAN and HSE06 on the channel's crystal in our DFT code (8 atoms): 8 s on 16 vCPUs (Intel Xeon).", "melt, quench and vibrations of the glass with PET-MAD, 6 runs (101 atoms): 1,598 to 2,360 s each on 4 vCPUs (AMD EPYC).", "r²SCAN relaxation of the glass in our DFT code, 6 runs (101 atoms): 128 to 354 s each on 16 vCPUs (AMD EPYC, Intel Xeon).", "levels of the glass in our DFT code, once with HSE06 and twice with dielectric-dependent PBE0, 6 runs (101 atoms): 364 to 923 s each on 16 vCPUs (AMD EPYC, Intel Xeon).", "melt and quench of the insulator on the channel with PET-MAD, 10 runs (275 atoms): 713 to 1,452 s each on 16 vCPUs (AMD EPYC, Intel Xeon).", "r²SCAN relaxation of the stack in our DFT code, 10 runs (371 atoms): 245 to 715 s each on 16 vCPUs (Intel Xeon)."]}